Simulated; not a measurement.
{"formula": "SrBi2Te4", "space_group": "R-3m", "property": "phonon spectrum", "method": {"name": "harmonic phonons by finite displacements in r²SCAN+rVV10", "program": "The DFT code for the forces and phonopy 4.13 for the interpolation, with our own scripts for the force constants and sums", "known_error": "In our tests of r²SCAN on insulators without moments, the highest optical frequency at Γ, without any longitudinal shift, was typically 1.3% from the measured one (91 crystals) and the entropy at 298 K 1.2% (62), with nine in ten within about 6 and 4%, but one soft polar mode was 30% too low."}, "notes": ["The force constants are from frozen waves at 4 distinct wavevectors, on a superlattice that is at least 8 Å across.", "The LO–TO splitting is from Born charges and ε∞ found by perturbation theory with r²SCAN.", "The optical frequencies at Γ are without the shift of the longitudinal modes.", "The sums over the modes are given whether or not the crystal survives to each temperature, and leave out anharmonicity and thermal expansion.", "An instability between the calculated wavevectors could be missed, as could a weak one to a uniform strain.", "The Debye temperature is that of a Debye spectrum with the same mean frequency, and can lie far from the usual one, which rests on the sound waves.", "The dispersion's lines are in the reciprocal axes of the conventional cell, and run from Γ up to the wave that doubles the primitive cell. A point with * is interpolated, which is least sure for the lowest branches, and can make a real mode imaginary. At ζ = 0 the longitudinal modes have their shift for that direction. On a superlattice under 10 Å across, a low mode with * can be off by half or more, as one was in our test of HfVGe.", "Wavevectors q are in the reciprocal axes of the conventional cell.", "The vibrations are calculated without spin–orbit coupling, which can shift them with such heavy atoms.", "The remaining notes are on the crystal's structure and ground state.", "Without spin–orbit coupling, the gap in r²SCAN+rVV10 of a compound of Pb, Bi or Po can be far wider than the real one, as it is in PbTe and Bi₂Te₃.", "With spin–orbit coupling a gap in r²SCAN+rVV10 is usually too narrow, so it needn't be nearer the real one than the gap without."], "caution": "Some of these results are doubtful; see the notes after them.", "structure": {"cell": {"a": 4.482, "c": 43.178}, "sites": [["Sr", "3a", 0, 0, 0], ["Bi", "6c", 0, 0, 0.4273], ["Te", "6c", 0, 0, 0.1322], ["Te", "6c", 0, 0, 0.2864]], "relaxed_in": "r²SCAN+rVV10", "starting_structure": "a calculated one, made by putting other elements into a structure from the Materials Project or the Crystallography Open Database and relaxing it with the learned potential PET-OMat"}, "values": {"has_imaginary_modes": false, "highest_frequency_cm-1": 169, "optical_frequencies_at_gamma_cm-1": [27, 27, 44, 52, 52, 84, 84, 87, 98, 98, 108, 108, 117, 119, 119, 136, 145, 148], "highest_longitudinal_frequency_at_gamma_cm-1": 169, "frequencies_at_zone_boundary_cm-1": {"q = (0, 0, 3/2)": [15, 15, 20, 24, 24, 38, 54, 54, 80, 80, 91, 104, 104, 104, 104, 116, 119, 119, 143, 145, 168], "q = (1/2, 0, 1/2)": [38, 40, 45, 46, 58, 59, 66, 67, 83, 90, 91, 92, 96, 102, 103, 109, 122, 124, 126, 131, 144], "q = (0, 1/2, 1)": [41, 42, 43, 44, 58, 59, 66, 66, 80, 90, 92, 98, 98, 99, 100, 109, 124, 124, 125, 131, 144]}, "dispersion_cm-1": {"(ζ, 0, 0)": {"ζ = 0": [0, 0, 0, 27, 27, 44, 52, 65, 84, 84, 87, 98, 108, 108, 114, 117, 119, 136, 141, 145, 148], "ζ = 3/8*": [39, 40, 43, 43, 57, 58, 65, 73, 84, 88, 93, 93, 100, 101, 105, 111, 122, 123, 128, 129, 143], "ζ = 3/4*": [33, 38, 38, 40, 51, 54, 59, 75, 82, 84, 96, 97, 102, 105, 111, 119, 121, 126, 127, 133, 141], "ζ = 9/8*": [22, 26, 29, 30, 37, 44, 53, 67, 81, 85, 95, 101, 104, 109, 112, 112, 119, 129, 139, 139, 150], "ζ = 3/2": [41, 42, 43, 44, 58, 59, 66, 66, 80, 90, 92, 98, 98, 99, 100, 109, 124, 124, 125, 131, 144]}, "(ζ, ζ, 0)": {"ζ = 0": [0, 0, 0, 27, 27, 44, 52, 65, 84, 84, 87, 98, 108, 108, 114, 117, 119, 136, 141, 145, 148], "ζ = 1/6*": [36, 41, 42, 44, 51, 59, 60, 74, 78, 90, 93, 97, 99, 105, 113, 117, 121, 125, 127, 130, 138], "ζ = 1/4*": [43, 43, 48, 51, 56, 60, 68, 70, 82, 89, 91, 97, 99, 100, 106, 110, 117, 120, 129, 131, 137], "ζ = 1/3*": [43, 44, 48, 51, 58, 64, 64, 83, 83, 91, 91, 93, 98, 101, 101, 104, 115, 115, 131, 134, 134], "ζ = 1/2": [41, 42, 43, 44, 58, 59, 66, 66, 80, 90, 92, 98, 98, 99, 100, 109, 124, 124, 125, 131, 144]}, "(0, 0, ζ)": {"ζ = 0": [0, 0, 0, 27, 27, 44, 52, 52, 84, 84, 89, 98, 98, 108, 108, 117, 119, 119, 142, 145, 169], "ζ = 3/8*": [5, 5, 7, 26, 26, 43, 52, 52, 83, 83, 90, 99, 99, 108, 108, 117, 119, 119, 142, 145, 169], "ζ = 3/4*": [10, 10, 13, 26, 26, 41, 53, 53, 82, 82, 90, 101, 101, 107, 107, 117, 119, 119, 142, 145, 169], "ζ = 9/8*": [13, 13, 18, 24, 24, 39, 54, 54, 80, 80, 91, 102, 102, 106, 106, 117, 119, 119, 143, 145, 168], "ζ = 3/2": [15, 15, 20, 24, 24, 38, 54, 54, 80, 80, 91, 104, 104, 104, 104, 116, 119, 119, 143, 145, 168]}}, "density_of_states": {"bin_width_cm-1": 10, "percent_of_modes": [0, 0, 1, 5, 13, 8, 7, 3, 9, 13, 11, 7, 12, 6, 3, 0, 0]}, "mean_frequency_cm-1": 87, "mean_frequency_by_element_cm-1": {"Sr": 110, "Bi": 69, "Te": 91}, "debye_temperature_of_the_mean_frequency_K": 167, "widest_gap_cm-1": 0, "zero_point_energy_meV_per_atom": 16.2, "vibrational_free_energy_meV_per_atom": {"50 K": 14, "100 K": 5, "200 K": -28, "298 K": -73, "600 K": -256, "1000 K": -559}, "vibrational_entropy_J_per_K_mol_atoms": {"50 K": 10.2, "100 K": 23.2, "200 K": 39.2, "298 K": 48.9, "600 K": 66.2, "1000 K": 78.9}, "isochoric_heat_capacity_J_per_K_mol_atoms": {"50 K": 15.2, "100 K": 21.6, "200 K": 24.0, "298 K": 24.5, "600 K": 24.8, "1000 K": 24.9}, "isochoric_specific_heat_at_298_K_J_per_g_K": 0.169, "mean_on_site_force_constant_N_per_m": {"Sr": 68, "Bi": 72, "Te": 67}, "rms_displacement_along_one_axis_at_298_K_Å": {"Sr": 0.109, "Bi": 0.119, "Te": 0.109}, "rms_displacement_along_one_axis_at_0_K_Å": {"Sr": 0.045, "Bi": 0.038, "Te": 0.041}, "rms_displacement_by_axis_at_298_K_Å": {"Sr": {"c": 0.116, "perpendicular to c": 0.105}, "Bi": {"c": 0.131, "perpendicular to c": 0.114}, "Te": {"c": 0.114, "perpendicular to c": 0.106}}}, "ground_state": {"method": "r²SCAN+rVV10", "program": "dft", "energy_above_hull_meV_per_atom": 39, "magnetic_order": "none"}, "notes_on_the_results": {"notes": ["The zone's boundary is listed only where a wave doubles the cell. The softest mode there has 48% of its kinetic energy on Bi and 44% on Te, and moves the atoms mostly perpendicular to c. Bi moves furthest.", "The spectrum has no gap wider than 6 cm⁻¹.", "The displacements are rough, since they rest on long waves that slide layers, chains or molecules past one another."]}, "run_times": {"this_property": ["r²SCAN+rVV10 single point (7 atoms, 392 k-points): 20 s on 4 vCPUs (AMD EPYC).", "r²SCAN+rVV10 single point, 28 runs: from 20 s (7 atoms, 392 k-points) to 63 s (14 atoms, 196 k-points) on 16 vCPUs (AMD EPYC), summing to 19 min.", "r²SCAN DFPT permittivity and Born charges with their ground state (7 atoms, 98 k-points, 392-point k-mesh for the density and further k-points of its own for the field's response): 3.9 min on 4 vCPUs (Intel Xeon 6975P-C).", "phonopy, phonon spectrum and thermal properties from given force constants (7 atoms): 2 s on 4 vCPUs (AMD EPYC).", "phonopy, phonon density of states from given force constants (7 atoms): 2 s on 4 vCPUs (AMD EPYC).", "phonopy, phonon dispersion from given force constants (7 atoms): 2 s on 4 vCPUs (AMD EPYC).", "Together these used 5.3 vCPU-hours."]}}